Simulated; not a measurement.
{"formula": "CsTlPb2Br6", "space_group": "R3", "property": "effective masses", "method": {"name": "r²SCAN+rVV10 without spin–orbit coupling or phonons, as the bare bands' conductivity masses, averaged over each edge's carriers at 300 K", "program": "The DFT code and BoltzTraP2 26.3.1"}, "notes": ["A carrier's mass is the harmonic mean over directions.", "The distance to the next band is the least at one k-point, among the states within 0.1 eV of the edge.", "Spin–orbit coupling on its heavy atoms can change the masses markedly.", "Coordinates of k are in the reciprocal axes of the conventional cell.", "The remaining notes are on the crystal's structure and ground state.", "Without spin–orbit coupling, the gap in r²SCAN+rVV10 of a halide of Tl or Pb is typically about 10% too narrow.", "With spin–orbit coupling a gap in r²SCAN+rVV10 is usually too narrow, so it needn't be nearer the real one than the gap without."], "caution": "Some of these results are doubtful; see the notes after them.", "values": {"electron_mass_mₑ": 0.87, "electron_masses_by_direction_mₑ": {"in the ab plane": 0.81, "along c": 1.0}, "electron_density_of_states_mass_mₑ": 1.8, "effective_density_of_conduction_states_at_300_K_per_cm3": 6.1e+19, "conduction_bottom_at": "near k = (0.07, 0.02, 0)", "distance_to_the_next_conduction_band_eV": 0.01, "hole_mass_mₑ": 0.37, "hole_masses_by_direction_mₑ": {"in the ab plane": 0.35, "along c": 0.44}, "hole_density_of_states_mass_mₑ": 0.36, "effective_density_of_valence_states_at_300_K_per_cm3": 5.4e+18, "valence_top_at": "Γ", "distance_to_the_next_valence_band_eV": 0.83}, "structure": {"cell": {"a": 8.263, "c": 19.63}, "sites": [["Cs", "3a", 0, 0, 0], ["Tl", "3a", 0, 0, 0.473], ["Pb", "3a", 0, 0, 0.2529], ["Pb", "3a", 0, 0, 0.7581], ["Br", "9b", 0.0112, 0.4043, 0.5113], ["Br", "9b", 0.0186, 0.5805, 0.0143]], "relaxed_in": "r²SCAN+rVV10", "starting_structure": "a calculated one from the Alexandria database"}, "ground_state": {"method": "r²SCAN+rVV10", "program": "dft", "energy_above_hull_meV_per_atom": 51, "magnetic_order": "none"}, "notes_on_the_results": {"on_the_method": {"known_error": "Spin–orbit coupling takes much of this crystal's gap, so these masses can be far off, which our tests don't cover."}}, "run_times": {"this_property": ["r²SCAN+rVV10 single point with band energies, 2 runs (10 atoms, 3×3×3 k-mesh): 13 s (bands at 1 k-point) and 21 s (bands at 23 k-points) on 4 vCPUs (Intel Xeon).", "r²SCAN+rVV10 single point with band energies, 5 runs (10 atoms, 3×3×3 k-mesh): from 21 s (bands at 176 k-points) to 49 s (bands at 320 k-points) on 16 vCPUs (Intel Xeon), summing to 2.8 min.", "BoltzTraP2, band interpolation and Boltzmann transport (10 atoms, 4 bands, 686 irreducible k-points): 12 s on 4 vCPUs (AMD EPYC).", "Together these used 48 vCPU-minutes."]}}